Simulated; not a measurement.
{"formula": "DyIrSi3", "space_group": "I4mm", "property": "Mössbauer parameters", "of": {"nucleus": "193Ir"}, "method": {"name": "r²SCAN", "program": "our DFT code", "known_error": "These runs use's own PAW data, which differ from the ground state's."}, "notes": ["Spin–orbit coupling is left out, which can move the gradients at and beside Ir. In our tests it moved some heavy elements' by next to nothing, and Bi's in Bi₂Se₃ by over half.", "The remaining notes are on the crystal's structure and ground state.", "A real form can lie above another if it is made at high pressure or temperature. DFT can also misrank two forms, as r²SCAN puts rutile above anatase, and hcp Co above bcc.", "Dy is calculated as trivalent, with its 4f electrons held in the core, so their moment and levels are left out. Its PAW file is pslibrary's, regenerated with an added f projector that was set by agreement with VASP.", "The ground state's values with spin–orbit coupling are our DFT code's without it, plus the changes that VASP finds in r²SCAN, since our DFT code can't add it with our PAW files that hold 4f electrons in the core."], "values": {"sites": {"Ir": {"isomer_shift_mm_per_s": 0.81, "quadrupole_splitting_mm_per_s": -1.49, "Vzz_1e21_V_per_m2": -9.64, "asymmetry": 0, "Vzz_axis": "along c (towards a neighbouring Si)"}}}, "structure": {"cell": {"a": 4.166, "c": 9.775}, "sites": [["Dy", "2a", 0, 0, 0], ["Ir", "2a", 0, 0, 0.3449], ["Si", "2a", 0, 0, 0.5822], ["Si", "4b", 0, 0.5, 0.2323]], "relaxed_in": "r²SCAN", "starting_structure": "a calculated one from the Materials Project"}, "ground_state": {"method": "r²SCAN", "program": "our DFT code", "energy_above_hull_meV_per_atom": 25, "magnetic_order_without_4f_moments": "none"}, "notes_on_the_results": {"notes": ["The parameters are for atoms at rest. Velocities are for the γ ray of 73 keV. The splitting has the sign of eQVzz, for the ground level's tabulated quadrupole moment Q of +751 mb (Stone, IAEA, INDC(NDS)-0833, 2021).", "By Löwdin's projections in our DFT code, Ir's d orbitals hold 8.14 electrons, and dxy + dx²−y² − (dxz + dyz)/2 − dz² is −0.03, with z along the axis of Vzz. These counts move charge from anions to cations, so they compare only between sites with like neighbours, and to about 0.03 electron. A positive imbalance makes Vzz more positive, but uneven p orbitals, which aren't counted, often outweigh it.", "The isomer shift is against Ir metal, from the density at the nucleus by a straight line that is fitted to the measured shifts of 7 sites. So few sites make the known error itself unsure, and five of them are complex ions, which we calculated in salts of our own choice. Any hyperfine field from the 4f moments of Dy is left out.", "The remaining notes are on the crystal's structure and ground state.", "The crystal lies 25 meV per atom above another structure of this formula, one from our own calculations in space group P-6m2."]}, "run_times": {"this_property": ["Our DFT code, r²SCAN single point with electric field gradients (5 atoms, 4,800 k-points): 25 s on 4 vCPUs (Intel Xeon).", "Our DFT code, r²SCAN single point with electric field gradients on a coarser k-mesh as a check (5 atoms, 2,025 k-points): 11 s on 4 vCPUs (Intel Xeon).", "Our DFT code, r²SCAN single point (5 atoms, 1,125 k-points): 17 s on 4 vCPUs (AMD EPYC).", "Together these used 3.5 vCPU-minutes."]}}